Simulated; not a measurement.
{"formula": "YCu4Ge2", "space_group": "P4_2/mnm", "property": "Bader charges", "method": {"name": "r²SCAN, with Bader's analysis of the density", "program": "our DFT code", "known_error": "In our tests on over 100 crystals, our DFT code's and VASP's mean charges of an element differed by 0.01 e in the median, and by about 0.3 e at most, in perchlorates, where our DFT code's match a calculation with all the electrons."}, "notes": ["A Bader charge is not an oxidation state: in a salt it's usually smaller, and in an alloy it also counts how the atoms share the space.", "Our own script averages the atoms' charges, and gives any maximum of the density on a bond between two like atoms of a non-metal or metalloid to those atoms.", "Electrons between the atoms, as in an electride, count as an atom's unless the density has a maximum there."], "values": {"mean_charges_e": {"Y": 1.7, "Cu": -0.07, "Ge": -0.7}, "mean_basin_volumes_Å3": {"Y": 15.0, "Cu": 13.2, "Ge": 18.9}}, "structure": {"cell": {"a": 7.351, "c": 3.908}, "sites": [["Y", "2a", 0, 0, 0], ["Cu", "8i", 0.1512, 0.5901, 0], ["Ge", "4f", 0.284, 0.284, 0]], "relaxed_in": "r²SCAN", "starting_structure": "a calculated one from the Alexandria database"}, "ground_state": {"method": "r²SCAN", "program": "our DFT code", "energy_above_hull_meV_per_atom": 42, "magnetic_order": "none"}, "run_times": {"this_property": ["Our DFT code, r²SCAN single point with Bader charges (14 atoms, 400 k-points): 47 s on 4 vCPUs (AMD EPYC)."]}}